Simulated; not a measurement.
{"formula": "Ti4IrS8", "space_group": "C2/m", "property": "optical response and colour of a metal", "method": {"name": "r²SCAN", "program": "dft", "known_error": "In our tests on 21 metals, its reflectance near 633 nm missed the measured one by 4 percentage points in the median, but by 19 to 28 in copper, TiN and AuAl₂, and in an earlier test by 38 in VN."}, "notes": ["The spectrum is that of independent particles, without local fields or spin–orbit coupling. The free electrons' damping isn't calculated, but taken as 0.1 eV. The transitions between bands are smeared by 0.1 eV, and their lifetimes, which would smooth peaks and dips, are left out.", "A reflectance is a flat surface's at normal incidence, and the colour is that of its mirror reflection in daylight. They and ε are means over polarisations. The film is free-standing and has that mean ε, and the sunlight is AM1.5G. The sphere is far smaller than the wavelength, and a value for a range is a mean over photon energy.", "The lowest plasmon is taken as the first energy at which ε₁ rises through zero with an ε₂ under 2, or under 5 if that zero is sharp. The strongest peak of energy loss can lie far higher."], "values": {"unscreened_plasma_energy_of_free_electrons_eV": 2.22, "least_unscreened_plasma_energy_over_polarisations_eV": 1.83, "polarisation_of_plasmon_and_onset": "in the direction in which the crystal conducts best", "lowest_plasmon_eV": 7.96, "interband_onset_eV": null, "reflectance_percent": {"450 nm": 34, "550 nm": 34, "633 nm": 37, "650 nm": 38}, "permittivity_at_633_nm": {"ε1": 4.2, "ε2": 9.8}, "interband_ε2": {"0.5 eV": 37, "0.75 eV": 27, "1 eV": 11, "1.25 eV": 8.6, "1.5 eV": 13, "2 eV": 9.4, "3 eV": 8.9, "5 eV": 8.7}, "colour_CIELAB": {"L*": 66, "a*": 0, "b*": 0, "C*": 0}, "sunlight_absorbed_by_an_opaque_piece_percent": 59, "daylight_through_a_10_nm_film_percent": 42, "width_of_hyperbolic_range_eV": 0.0, "absorption_of_a_small_sphere_in_water_um2_per_um3": {"400 to 700 nm": 15, "700 to 1350 nm": 8.2}, "mean_interband_ε2_from_800_to_2500_nm": 17}, "structure": {"cell": {"a": 11.356, "b": 6.851, "c": 8.109, "beta": 133.44}, "sites": [["Ti", "4g", 0, 0.2647, 0], ["Ti", "4i", 0.2646, 0, 0.5089], ["Ir", "2c", 0, 0, 0.5], ["S", "4i", 0.0298, 0, 0.825], ["S", "4i", 0.4525, 0, 0.166], ["S", "8j", 0.2057, 0.2435, 0.6684]], "relaxed_in": "r²SCAN", "starting_structure": "a guess, made by putting other elements into another crystal's structure, and relaxing or resizing it with learned potentials"}, "ground_state": {"method": "r²SCAN", "program": "dft", "energy_above_hull_meV_per_atom": 8, "magnetic_order": "none"}, "notes_on_the_results": {"notes": ["The free electrons' plasma energy is 2.22 eV (2.6 at 4° from c, 2.2 along b and 1.8 nearly perpendicular to the bc plane). The plasmon is given for light polarised in the direction in which the crystal conducts best. That polarisation's ε₁ first rises through zero at 1.11 eV, but with an ε₂ of 7.6 that is too damped to count as a plasmon. The lowest zero that is sharp, or has little loss, is the plasmon at 7.96 eV.", "Up to 8 eV, the mean ε₂ of the transitions between bands has local peaks of 13 at 1.6 eV and 10 at 4.5 eV. For light polarised in the direction in which the crystal conducts best, the ε₂ of the transitions between bands is already over 1 at 0.3 eV, the lowest energy that is looked at, so no onset is given. A clear window, in which it stays under 1 just above the plasmon, is looked for only where the plasmon lies under 5 eV.", "At 633 nm, depending on the polarisation, the reflectance runs from 35 to 38%, a contrast of 3 points.", "Between 0.5 and 5 eV, a small sphere of it in water absorbs with its most prominent peak at 3.40 eV, where its cross-section for each volume is 25 μm² per μm³ and ε is 3.3 + 7.6i for the polarisation that absorbs most. By 5 eV that cross-section has risen further, to 46. The sphere's plasmon needs ε₁ near −3.5 and a small ε₂.", "From 5.30 eV to 6.42 eV, ε₁ is negative for one polarisation and positive for another, and that is the widest of several such stretches. But to count as hyperbolic it has to be larger in size than ε₂ in both, and no such range is 0.05 eV wide. Within that stretch it comes nearest at 6.12 eV, where ε is −0.84 + 6.8i at 22° from c and 0.84 + 7.4i at 22° from a."]}, "run_times": {"this_property": ["r²SCAN single point with independent-particle optics (13 atoms, 256 k-points, 93 empty bands, k·p interpolation between the k-points): 10 min on 16 vCPUs (AMD EPYC)."]}}